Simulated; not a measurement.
{"formula": "CsKNpF6", "space_group": "P-31c", "property": "electric field gradients and quadrupole couplings", "method": {"name": "r²SCAN+U (U = 1 eV on Np)", "program": "dft", "known_error": "In our tests on 74 crystals, none a known magnet or with a U, 83 quadrupole couplings lay typically 10% from the measured ones, but small ones can be far off, and in four salts with nearly degenerate d orbitals Fe's Mössbauer splittings were mostly 1.6 to 3 times too large."}, "notes": ["The gradients are for atoms at rest. Vzz is the tensor's principal value of largest size. A coupling is the size of eQVzz/h, for the isotope's tabulated quadrupole moment Q (Stone, IAEA, INDC(NDS)-0833, 2021).", "Spin–orbit coupling is left out, which can move the gradients at and beside Np. In our tests it moved some heavy elements' by next to nothing, and Bi's in Bi₂Se₃ by over half.", "The gradients are those of the magnetic state, whose order, uneven filling of the orbitals or slight distortion can give a site a gradient or an asymmetry that the structure's symmetry forbids. Where it makes a site's atoms differ, the largest is given. An NQR line leaves out the hyperfine field of that order, which would split it.", "The remaining notes are on the crystal's structure and ground state.", "The ground state's moments on neptunium are the spins alone, without the orbital moments that spin–orbit coupling brings. The real moments on neptunium, and their order, may be quite different, or they may vanish.", "With spin–orbit coupling a gap in r²SCAN+U is usually too narrow, so it needn't be nearer the real one than the gap without.", "r²SCAN+U can choose the wrong magnetic order, or give one to a crystal that really has none."], "caution": "The crystal's structure or ground state is in some doubt; see the notes after the results.", "values": {"sites": {"Cs": {"Vzz_1e21_V_per_m2": 1.86, "asymmetry": 0.0, "isotope": "133Cs", "quadrupole_coupling_size_MHz": 0.154, "highest_NQR_line_MHz": 0.033}, "K": {"Vzz_1e21_V_per_m2": 1.55, "asymmetry": 0.0, "Vzz_axis": "along c", "isotope": "39K", "quadrupole_coupling_size_MHz": 2.25, "highest_NQR_line_MHz": 1.13}, "Np": {"Vzz_1e21_V_per_m2": null}, "F": {"Vzz_1e21_V_per_m2": 2.88, "asymmetry": 0.12}}}, "structure": {"cell": {"a": 6.661, "c": 11.553}, "sites": [["Cs", "2b", 0, 0, 0], ["K", "2c", "1/3", "2/3", 0.25], ["Np", "2d", "2/3", "1/3", 0.25], ["F", "12i", 0.0528, 0.4004, 0.6474]], "relaxed_in": "r²SCAN+U (U = 1 eV on Np)", "starting_structure": "a calculated one from the Alexandria database"}, "ground_state": {"method": "r²SCAN+U", "program": "dft", "energy_above_hull_meV_per_atom": 57, "magnetic_order": "ferromagnetic", "kind_of_order_is_decided_in_this_method": false}, "notes_on_the_results": {"notes": ["In 10²¹ V/m², Vzz comes out as +20.7 (asymmetry 0.00) at Np. That isn't given as a value, since the f shell may be partly filled, and this calculation can't be relied on for which of its orbitals are filled.", "The remaining notes are on the crystal's structure and ground state.", "The magnetic order is undecided, since the lowest states are too close to rank with confidence.", "The electrons with a U may settle in several states, and this is the lowest that a search found in this cell."]}, "run_times": {"this_property": ["r²SCAN+U single point with electric field gradients (18 atoms, 144 k-points, spin-polarised): 45 s on 16 vCPUs (Intel Xeon)."]}}